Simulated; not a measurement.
{"film": "amorphous ZnSnO₃", "guest": "Sn", "method": "Plane-wave PAW DFT in our DFT code, at Γ, in fixed periodic cells with one added atom of the guest. Many starts were proposed by a learned potential, and r²SCAN found every structure here, with a cutoff of 330 eV, coarse grids and a held total spin. Energies are single points at those structures, with a free spin and the program's search for lower electronic states, in r²SCAN, r²SCAN+rVV10 and PBEsol at 570 eV, and in HSE06 and DD-PBE0 at 510 eV. (The cutoffs are smooth, and the program's warnings quote their upper ends, 10% higher.) Another method may prefer another site, spin or path than r²SCAN's. DD-PBE0 is PBE0 with 1/ε∞ of exact exchange, here 0.24. A full shell with a wide gap was tested for a magnetic state only in r²SCAN. There is no spin–orbit coupling, and no thermal or zero-point term. A cell's highest filled and lowest empty Kohn–Sham levels are given where they lie at the guest, shifted for its images, which can put them outside the gap.", "cells": "The film is modelled by 6 periodic cells, with no surface, which were chosen from 8 for a low energy and a wide gap. First the learned potential PET-MAD-S 1.6 quenched them from the melt at a median rate of about 60 K/ps, with springs to keep hot anions from pairing. r²SCAN, in an earlier build of our DFT code, then aged each by keeping whichever of over 100 local disturbances lowered it, and r²SCAN+rVV10 relaxed it to zero stress. This record uses 2 of them.", "check_against_measurements": "We found no measured energy of solution or charge level to check these against. Ten ions' bonds in silica, two silicate glasses and As₂Se₃ were a mean of 3.7% from those in X-ray absorption, and mostly too long, which missed our mark of 3%. The measured ions have compensating charges nearby, which these lack, and six are in a glass of another composition.", "known_errors": "Cells scatter by a median 0.14 eV, and in 10 trials another seed's first search moved the stablest energy by a mean of 0.15 eV (each about 6% of a typical one), and at worst by 0.65 eV. In cells four times as large, 9 energies at charge +1 moved by a mean of 0.02 eV (about 1%), 16 at +2 by 0.10 eV (2%), and 10 at higher charges by 0.25 eV (5%), and at worst by 0.53 eV. About a tenth of charged sites have a potential that is centred away from the guest, and can be further off. VASP's r²SCAN, at the same structures, differed from 21 energies of solution by a mean of 0.04 eV (1.5%). A search twice as hard found a site over 0.1 eV lower for 16 of 81 charges, and ended that much higher for 3. Real films have rarer and deeper sites, and other defects, than a few small cells do, and their density may differ.", "film_alone": {"atoms_in_a_cell": {"O": 63, "Sn": 21, "Zn": 21}, "density_g_per_cm3": 6.42, "r²SCAN_permittivity_at_Γ_as_a_median_of_three_cells": {"static": 15.03, "optical": 4.12}, "gap_at_Γ_eV": {"r²SCAN": 1.27, "r²SCAN+rVV10": 1.23, "PBEsol": 0.72, "HSE06": 2.41, "DD-PBE0": 3.04}}, "definitions": "An energy of solution is that of moving one atom from its own crystal (white (β) Sn, relaxed in each semilocal method on a dense mesh), or from the vacuum, to the lowest site found in a cell. Any electrons go to or from the middle of that method's gap. A real contact sets another Fermi level, and each eV higher adds the charge × 1 eV, so a negative energy needn't mean that the metal dissolves. A charge is the whole cell's, and needn't be the guest's oxidation state. Its images are corrected by Kumagai and Oba's scheme. Charges from 0 to +4 were tried. A learned potential relaxed over 100 starts in a cell, in its voids and its bonds, and at each charge r²SCAN relaxed the lowest few and some others. In cell 1 r²SCAN also started from low sites found there for Pt, Ti and Zr. In cell 2 r²SCAN also started from low sites found there for Cr, Zr and Ti. The guest replaces no atom, so a slow reaction with the film could end lower. A charge has values only if r²SCAN leaves no loose electron, hole or spin in the film in at least half of the cells, though the film's own bonds may take up or give a pair of electrons. A level under 0 or over the gap lies in a band. Two of the film's atoms count as bonded up to 0.33 Å over their covalent radii's sum, unless both are Si, Ge, B or P and they share two or more N, O or C neighbours. A bond is listed as broken or made only if their distance also changes by over 0.5 Å, and a metal's contacts with metals, Si or Ge aren't listed.", "stablest_charge_at_mid-gap": {"r²SCAN": "+4", "r²SCAN+rVV10": "+4", "PBEsol": "+4", "HSE06": "+4", "DD-PBE0": "+4"}, "its_mean_energy_of_solution_eV": {"from_its_crystal": {"r²SCAN": -3.87, "r²SCAN+rVV10": -4.2, "PBEsol": -4.19}, "from_the_free_atom": {"r²SCAN": -7.0, "r²SCAN+rVV10": -7.59, "PBEsol": -7.75, "HSE06": -7.75, "DD-PBE0": -7.82}}, "references'_moments_μB": {"the_free_atom": 2.0}, "methods_agree_on": {"the_sign_from_its_crystal": true, "the_sign_from_the_free_atom": true}, "by_charge": {"+4": {"mean_from_its_crystal_eV": {"r²SCAN": -3.87, "r²SCAN+rVV10": -4.2, "PBEsol": -4.19}, "mean_from_the_free_atom_eV": {"r²SCAN": -7.0, "r²SCAN+rVV10": -7.59, "PBEsol": -7.75, "HSE06": -7.75, "DD-PBE0": -7.82}, "r²SCAN_lowest_sites": {"cell 1": {"from_its_crystal_eV": -3.25, "charge_correction_in_that_eV": 1.52, "film's_bonds_changed": {"broken": {"Zn–O": 6}, "made": {"Zn–O": 6}}, "neighbours_Å": "O 1.95, O 2.00, O 2.00, O 2.04, O 2.13", "guest's_Bader_charge_e": 2.58, "cell's_moment_μB": 0, "atoms_within_3.6_Å_of_the_guest_xyz": "O -1.82 0.02 -0.71; O 0.95 1.50 -0.92; O 1.36 -0.54 1.36; O 0.83 -1.52 -1.08; O -1.12 -1.03 1.49; O -0.84 1.85 1.71; Zn -2.44 -1.75 0.17; Sn 0.38 -2.00 2.42; O -1.68 -2.62 -1.47; O 0.35 -0.38 -3.41; O 2.22 2.22 1.49; Zn 0.48 2.27 -2.60; Sn -0.20 -2.17 -2.75; Zn -1.94 0.46 2.93; Sn 2.86 2.08 -0.44"}, "cell 2": {"from_its_crystal_eV": -4.48, "charge_correction_in_that_eV": 1.5, "film's_bonds_changed": {"broken": {"Sn–O": 8, "Zn–O": 16}, "made": {"Sn–O": 9, "Zn–O": 16}}, "neighbours_Å": "O 2.06, O 2.07, O 2.07, O 2.11, O 2.11, O 2.29", "guest's_Bader_charge_e": 2.54, "cell's_moment_μB": 0, "atoms_within_3.6_Å_of_the_guest_xyz": "O 0.99 0.44 1.76; O -0.58 -1.25 -1.54; O 1.78 0.47 -0.94; O -1.38 1.34 -0.86; O 0.30 -1.92 0.82; O -1.73 -0.06 1.49; Zn 0.47 2.32 1.85; Zn -1.67 -0.01 -2.51; Zn -1.27 -2.72 -0.36; O 1.03 2.92 0.13; Zn -3.03 0.69 0.20; Sn 1.00 -1.31 2.75"}}}}, "charges_with_no_value": {"0": "In r²SCAN an electron lies in the film, away from the guest, in most or all of the cells.", "+1": "In r²SCAN an electron lies in the film, away from the guest, in most or all of the cells.", "+2": "In r²SCAN an electron lies in the film, away from the guest, in most or all of the cells.", "+3": "In r²SCAN an electron lies in the film, away from the guest, in most or all of the cells."}, "doubts": ["Some of these results are doubtful; see the notes after them."], "notes_on_the_results": {"doubts": ["The search found the cell lower at mid-gap at charge +3, which has no value.", "At charge +4 in cell 2, the film ends 0.27 eV lower in r²SCAN once the guest is taken out again, and that gain isn't counted."]}, "run_times": ["the guest's starting places, by geometry alone, 2 runs: 5 s each on 4 vCPUs (AMD EPYC 9755).", "relaxations with a learned potential, and not DFT, 20 runs (106 atoms): 4 to 26 s each on one shared H100.", "relaxations at each charge, in r²SCAN at the searches' cutoff, in our DFT code, 2 runs (106 atoms): 43 to 58 s each on one H100.", "relaxations at each charge, in r²SCAN at the searches' cutoff, in our DFT code, 6 runs (106 atoms): 142 to 1,790 s each on 4 vCPUs (AMD EPYC 9755).", "single points in r²SCAN, then r²SCAN+rVV10, then PBEsol, with the search for lower states, in our DFT code, 6 runs (105 to 106 atoms): 123 to 187 s each on 8 vCPUs (AMD EPYC, AMD EPYC 9755).", "single points in HSE06, then DD-PBE0, with the search for lower states, in our DFT code, 2 runs (105 atoms): 32 to 37 s each on one H200.", "relaxations of the film with the guest taken out, in r²SCAN at the searches' cutoff, in our DFT code, 4 runs (105 atoms): 325 to 1,027 s each on 4 vCPUs (AMD EPYC 9755).", "single points in r²SCAN, with the search for lower states, in our DFT code, 4 runs (105 atoms): 51 to 110 s each on 8 vCPUs (AMD EPYC 9755).", "single points in HSE06, then DD-PBE0, with the search for lower states, in our DFT code, 4 runs (106 atoms): 31 to 50 s each on one H100.", "the free atom in r²SCAN, in our DFT code (1 atoms): 185 s on 8 vCPUs (AMD EPYC).", "the free atom in r²SCAN+rVV10, in our DFT code (1 atoms): 380 s on 8 vCPUs (AMD EPYC).", "the free atom in PBEsol, in our DFT code (1 atoms): 100 s on 8 vCPUs (AMD EPYC).", "the free atom in HSE06, in our DFT code (1 atoms): 107 s on 8 vCPUs (AMD EPYC).", "the free atom in DD-PBE0, in our DFT code (1 atoms): 136 s on 8 vCPUs (AMD EPYC).", "the guest's own crystal, relaxed in r²SCAN, in our DFT code (4 atoms): 27 s on 8 vCPUs (AMD EPYC).", "the guest's own crystal, relaxed in r²SCAN+rVV10, in our DFT code (4 atoms): 42 s on 8 vCPUs (AMD EPYC).", "the guest's own crystal, relaxed in PBEsol, in our DFT code (4 atoms): 17 s on 8 vCPUs (AMD EPYC)."]}